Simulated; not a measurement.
{"formula": "Ag2HgGeS4", "space_group": "I-42m", "property": "point defect", "of": {"defect": "Li on Hg's site"}, "method": {"name": "HSE06 supercell at one k-point, with the atoms held where r²SCAN left them after a search in PBEsol, and corrected for its size", "program": "VASP 6.6.1, with our DFT code for the band gap and the permittivities, and pydefect 0.10.1 for the correction"}, "notes": ["Charges from +3 to −1 were calculated, in a supercell of 48 atoms whose images lie 10.6 Å apart. There, at one mean-value k-point, away from Γ, VASP relaxed 15 defect structures with PBEsol, and then, with r²SCAN, the best at each charge that the defect held. A relaxation stops, often at its first step in the second functional, once it is predicted to gain under 4 meV more in the first or 8 meV in the second, and that gain is counted. One that runs out of steps may have up to 50 meV left. The size correction (after Kumagai and Oba) uses a static permittivity of 10.2 to 15.4 by axis, from our DFT code's perturbation theory with r²SCAN. That functional gives this crystal a direct gap of only 0.55 eV, so the permittivity is a rough one, from a coarse k-mesh that avoids the points of high symmetry.", "Only the nearest neighbours are listed, so longer bonds may be left out.", "A shallow level's depth isn't the hybrid's own, since the model takes its mass and permittivity from the study in r²SCAN.", "The remaining notes are on the crystal's structure and ground state.", "r²SCAN puts Cu's and Ag's filled d levels too high, so such a compound's gap is typically 0.6 to 1.1 eV too narrow, and can close."], "caution": "Some of these results are doubtful; see the notes after them.", "structure": {"cell": {"a": 5.627, "c": 11.701}, "sites": [["Ag", "4d", 0, 0.5, 0.25], ["Hg", "2a", 0, 0, 0], ["Ge", "2b", 0, 0, 0.5], ["S", "8i", 0.2232, 0.2232, 0.3837]], "relaxed_in": "r²SCAN", "starting_structure": "a calculated one from the Alexandria database"}, "values": {"host_band_gap_eV": 1.23, "stable_charges": [0, -1], "transition_levels": [{"charges": "0/-1", "above_valence_band_eV": 0.05, "below_conduction_band_eV": 1.18, "kind": "shallow acceptor"}]}, "ground_state": {"method": "r²SCAN", "program": "our DFT code", "energy_above_hull_meV_per_atom": 11, "magnetic_order": "none"}, "notes_on_the_results": {"notes": ["VASP then ran HSE06 on three of the defect's structures and on the perfect cell, with the atoms held. Those are the states that were stable in r²SCAN or might become so, and the hybrid hasn't tested any other charge. The valence-band top is the perfect cell's highest level, moved by r²SCAN's step from its k-point to the true top, and the gap of 1.2 eV is HSE06's by our DFT code. These values leave out spin–orbit coupling, which narrows the ground state's gap by 0.03 eV.", "As the Fermi level rises through the gap, the defect's charge goes from 0 to −1. (0/−1) is shallow: no deeper state of its hole was found, and a hydrogen-like model with a calculated band mass of 0.64 free-electron masses binds it by roughly 0.048 eV. No positive state was found to be stable in the gap (though the crossing (+1/−1) lies only 0.01 eV inside the valence band).", "Counting from the valence-band top, the study from r²SCAN's energies, in the same gap, has (0/−1) shallow, about 0.048 eV from the valence-band top by a hydrogen-like model.", "At a charge of −1, it has 4 S at 2.51 Å, where Hg had 4 S at 2.59 Å.", "In HSE06 some of the charge is in a band at a charge of 0, so that state is left out.", "These further numbers aren't settled. A state at a charge of 0 isn't counted, since some of the charge is in a band. If it is counted, then by HSE06's own states, at +1, 0 and −1, (0/−1) lies 0.16 eV above the valence-band top. The energy of so spread a hole depends on the cell. At its one k-point, the perfect crystal's highest filled level lies 0.08 eV below the valence-band top, and the hole gains up to 0.12 eV by exchange with itself.", "The remaining notes are on the crystal's structure and ground state.", "The crystal lies 11 meV per atom above another structure of this formula, one from the Materials Project in space group Pc."], "on_the_method": {"known_error": "Only two deep acceptors' levels were checked, which were 0.06 and 0.13 eV deeper than measured."}}, "run_times": {"this_property": ["Our DFT code, HSE06 single point with band energies (8 atoms, 75 k-points, bands at 3 k-points): 53 s on 16 vCPUs (AMD EPYC).", "Our DFT code, r²SCAN single point with band energies (8 atoms, 5×5×5 k-mesh, bands at 4 k-points): 11 s on 4 vCPUs (AMD EPYC).", "Our DFT code, r²SCAN DFPT permittivity and Born charges with their ground state (8 atoms, 75 k-points): 4.5 min on 4 vCPUs (AMD EPYC).", "Our DFT code, r²SCAN DFPT Γ-point phonons with their ground state (8 atoms, 75 k-points): 8.2 min on 16 vCPUs (AMD EPYC).", "pydefect, finite-size charge corrections, 16 runs: 2 to 3 s each on 4 vCPUs (AMD EPYC), summing to 33 s.", "Its runs, timed or not, include those on the perfect crystal, and the semilocal search for the defect's structures."]}}